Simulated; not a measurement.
{"formula": "YPd2In", "space_group": "Fm-3m", "property": "surface energy and work function", "of": {"face": "(1 1 0)", "termination": "YPd2In, with YPd2In at 2.39 Å beneath it as cut"}, "method": {"name": "r²SCAN on a slab", "program": "dft", "known_error": "In our r²SCAN tests, work functions were 0.2 eV too low on average and up to 0.7 (37 faces of 16 crystals), and five elements' mean surface energies within 21% of measurement; compounds' are untested."}, "notes": ["The surface stress is rough: in our test on one face of a metal, it went from 0.8 to 1.9 N/m with the mesh and the thickness.", "The cut breaks 12.4 Pd–In (2.92 Å), 12.4 Pd–Pd (3.38 Å), 12.4 Y–In (3.38 Å) and 12.4 Y–Pd (2.92 Å) bonds per nm², for the two new faces together.", "The slab is bare and stoichiometric. A learned potential (PET-OMat) chose its cut and starting positions, from which r²SCAN relaxed it. A reconstruction may have been missed, and no other thickness was tried.", "The remaining notes are on the crystal's structure and ground state.", "A real form can lie above another if it is made at high pressure or temperature. DFT can also misrank two forms, as r²SCAN puts rutile above anatase, and hcp Co above bcc."], "structure": {"cell": {"a": 6.751}, "sites": [["Y", "4a", 0, 0, 0], ["Pd", "8c", 0.25, 0.25, 0.25], ["In", "4b", 0.5, 0.5, 0.5]], "relaxed_in": "r²SCAN", "starting_structure": "a calculated one from the Materials Project", "slab": {"atoms": 28, "thickness_A": 16.7, "surface_cell": {"a": 4.77, "b": 6.75, "gamma": 90.0}}}, "values": {"surface_energy_J_per_m2": 1.09, "work_function_eV": 3.61, "tensile_surface_stress_averaged_over_directions_N_per_m": 2.0, "outer_atoms_move_out_from_slab_middle_A": {"Y": 0.08, "Pd": -0.17, "In": 0.01}}, "ground_state": {"method": "r²SCAN", "program": "dft", "energy_above_hull_meV_per_atom": 10, "magnetic_order": "none"}, "notes_on_the_results": {"notes": ["The remaining notes are on the crystal's structure and ground state.", "The crystal lies 10 meV per atom above another structure of this formula, one built by analogy in space group P6_3/mmc."]}, "run_times": {"this_property": ["The learned potential PET-OMat, first guess at the structure, which DFT may not use (4 atoms): 8 s on 4 vCPUs (AMD EPYC).", "The learned potential PET-OMat, screening and relaxations of candidate slabs, 3 runs (at most 112 atoms): from 38 s (1 face) to 86 s (8 faces) on 16 vCPUs (AMD EPYC), summing to 2.8 min.", "r²SCAN relaxation in a fixed cell, 5 runs (cell with vacuum): from 29 s (16 atoms, 64 k-points, 4 steps) to 97 s (40 atoms, 32 k-points, 5 steps) on 16 vCPUs (Intel Xeon), summing to 4.0 min.", "r²SCAN single point, 7 runs: from 15 s (16 atoms, 144 k-points, cell with vacuum) to 68 s (40 atoms, 72 k-points, cell with vacuum) on 16 vCPUs, summing to 4.8 min.", "r²SCAN single point, 3 runs (4 atoms): from 38 s (2,448 k-points) to 69 s (2,688 k-points) on 4 vCPUs (Intel Xeon), summing to 2.5 min.", "Together these used 3.3 vCPU-hours.", "These runs were for 5 cuts of its faces together."]}}